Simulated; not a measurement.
{"formula": "SnTeSe", "space_group": "C2/m", "property": "lattice thermal conductivity", "of": {"temperature_K": 300}, "method": {"name": "the phonons' Boltzmann equation with three-phonon, four-phonon and isotope scattering but none by electrons, and wave-like tunnelling between branches, on forces from r²SCAN+rVV10", "program": "The DFT code, phono3py 4.13 and FourPhonon 1.3, with our own scripts for the force constants", "known_error": "In our test of r²SCAN+rVV10 near 300 K on 14 crystals of layers or chains, and none of molecules, it was typically a factor of 1.4 from the measured value, and mostly too high. None of those was a metal or a magnet, or held hydrogen."}, "notes": ["Te and Se are ordered here on sites with like surroundings, over which a real sample may mix them at random. The conductivity is the ordered model's. Scattering by disorder is left out, so the disordered alloy's may be several times lower, above all where it mixes unlike masses.", "The conductivity is a mean over directions, for the perfect lattice as it is at 0 K, whether or not that survives to this temperature.", "The force constants were fitted to the forces in 244 randomly displaced supercells, without the long-range forces of Born charges, which need a gap.", "Across weak bonds the value is the least sure: in three layered crystals, other random supercells moved it by 11 to 24%, and the ratio of the best direction to the worst by up to 37%.", "The strongest bonds set the cubic forces' share, which says little of a loosely held atom.", "The carriers' medians are weighted by the heat that each mode carries, and that of the free path needn't be the product of the other two. These medians follow whichever modes still carry the heat, so more scattering can raise them.", "The carriers' speed along a direction is only its part that way, and the figures that name no direction are of the mean.", "Branches are counted from the lowest at each wavevector.", "The phonons' mesh has 2,090 wavevectors, and a listed mode's share of the heat is that of all its equivalent wavevectors together. The modes nearest Γ also stand for the longer waves that the mesh misses, so their shares, and those of the lowest frequencies, depend on the mesh.", "Tunnelling between branches is in the conductivity, and is left out of the shares of the heat and of the medians.", "The heat capacity and the diffusivity too are the vibrations' alone.", "The supercells' electrons are smeared by 0.2 eV, which weakens any anomaly that comes from the Fermi surface.", "Wavevectors q are in the reciprocal axes of the conventional cell.", "The values leave out spin–orbit coupling."], "caution": "The crystal's structure or ground state is in some doubt; see the notes after the results.", "structure": {"cell": {"a": 14.709, "b": 3.996, "c": 6.862, "beta": 118.46}, "sites": [["Sn", "4i", 0.2519, 0, 0.2457], ["Te", "4i", 0.1119, 0, 0.4384], ["Se", "4i", 0.3684, 0, 0.0366]], "relaxed_in": "r²SCAN+rVV10", "starting_structure": "a calculated one from the Alexandria database"}, "values": {"conductivity_W_per_m_K": 3.2, "conductivity_by_axis_W_per_m_K": {"a": 1.6, "b": 4.5, "c": 4.3}, "principal_conductivities_W_per_m_K": [0.76, 4.3, 4.5], "isotopically_pure_conductivity_W_per_m_K": 3.2, "conductivity_in_100_nm_grains_W_per_m_K": 2.3, "conductivity_by_axis_within_one_100_nm_grain_W_per_m_K": {"a": 1.1, "b": 3.5, "c": 3.1}, "frequency_below_which_heat_is_carried_in_100_nm_grains_cm-1": {"50%": 54, "90%": 98}, "percent_of_heat_by_the_lowest_three_branches_in_100_nm_grains": 52, "lattice_thermal_diffusivity_mm2_per_s": 2.4, "isochoric_heat_capacity_MJ_per_m3_K": 1.36, "heat_carriers": {"median_free_path_nm": 20, "median_speed_km_per_s": 1.9, "median_lifetime_ps": 9.1, "percent_of_heat_capacity_that_carries_half_the_heat": 3.1}, "heat_carriers_along_the_best_direction": {"median_speed_km_per_s": 1.6, "median_lifetime_ps": 8.2, "percent_of_heat_capacity_that_carries_half_the_heat": 2.5}, "heat_carriers_along_the_worst_direction": {"median_speed_km_per_s": 0.95, "median_lifetime_ps": 38, "percent_of_heat_capacity_that_carries_half_the_heat": 0.2}, "frequency_below_which_heat_is_carried_cm-1": {"50%": 41, "90%": 88}, "percent_of_heat_by_frequency_cm-1": {"0 to 20": 21, "20 to 40": 28, "40 to 60": 16, "60 to 80": 20, "80 to 100": 7, "100 to 120": 3, "over 120": 4}, "percent_of_heat_by_branch": {"1": 13, "2": 19, "3": 30, "4": 18, "5": 9, "6": 2, "7 to 18": 8}, "modes_that_carry_the_most_heat": [{"branch": 3, "at": "q = (1/55, 0, 1/11)", "equivalent_wavevectors": 2, "frequency_cm-1": 17, "speed_km_per_s": 3.7, "lifetime_ps": 130, "percent_of_heat": 2.5}, {"branch": 3, "at": "q = (2/11, 1/19, −1/11)", "equivalent_wavevectors": 4, "frequency_cm-1": 24, "speed_km_per_s": 3.6, "lifetime_ps": 56, "percent_of_heat": 1.7}, {"branch": 2, "at": "q = (2/11, 0, −1/11)", "equivalent_wavevectors": 2, "frequency_cm-1": 10, "speed_km_per_s": 2.0, "lifetime_ps": 270, "percent_of_heat": 1.4}, {"branch": 3, "at": "q = (0, 1/19, 0)", "equivalent_wavevectors": 2, "frequency_cm-1": 16, "speed_km_per_s": 3.6, "lifetime_ps": 84, "percent_of_heat": 1.4}, {"branch": 3, "at": "q = (2/11, 0, −1/11)", "equivalent_wavevectors": 2, "frequency_cm-1": 18, "speed_km_per_s": 3.7, "lifetime_ps": 67, "percent_of_heat": 1.3}, {"branch": 3, "at": "q = (1/5, 1/19, 0)", "equivalent_wavevectors": 4, "frequency_cm-1": 18, "speed_km_per_s": 3.2, "lifetime_ps": 50, "percent_of_heat": 1.2}, {"branch": 3, "at": "q = (1/5, 0, 0)", "equivalent_wavevectors": 2, "frequency_cm-1": 10, "speed_km_per_s": 1.9, "lifetime_ps": 220, "percent_of_heat": 1.1}, {"branch": 2, "at": "q = (0, 1/19, 0)", "equivalent_wavevectors": 2, "frequency_cm-1": 10, "speed_km_per_s": 2.3, "lifetime_ps": 150, "percent_of_heat": 1.1}], "heat_capacity_weighted_anharmonic_linewidth_percent_of_frequency": 2.4, "cubic_forces_at_classical_thermal_displacements_percent_of_harmonic": 21, "four_phonon_percent_of_heat_carrying_phonons_scattering": 6, "tunnelling_percent_of_conductivity": 3}, "ground_state": {"method": "r²SCAN+rVV10", "program": "dft", "energy_above_hull_meV_per_atom": 40, "magnetic_order": "none"}, "notes_on_the_results": {"notes": ["The direction of the lowest principal value lies along the normal to b and c.", "In r²SCAN+rVV10 the crystal has no gap, or one of under 0.1 eV. Heat that electrons carry, which is most of a good metal's, is left out, and so is their scattering of phonons. In our test, InAs, InSb and black phosphorus, whose calculated gaps are under 0.1 eV, came within 13% of their measured conductivities. Cu, TiC and θ-TaN came within 15% of the lattice's part in published calculations that have that scattering, but W was 4 times as high. Al was about 2 to 3.5 times as high as published even without it. TiN, HfN, TaC and NbC, which were checked for their high values, were 4 to 9 times as high as published lattice parts.", "The conductivity would be 7% higher without four-phonon scattering, and 3% lower in the relaxation-time approximation.", "Our own correction for the longest sound waves, which phono3py's mesh samples poorly, gives 7% of the conductivity.", "The grains' walls are taken to scatter every phonon. The conductivity in grains includes 0.10 W/(m K) of tunnelling, which was calculated again with the walls' scattering added to the modes' widths. The values by axis within one grain include tunnelling.", "Tunnelling isn't calculated again for the mean values without four-phonon scattering and with one isotope of each element, but is held at 0.10 W/(m K).", "By the fitted force constants, the lowest optical mode at Γ is 51 cm⁻¹, with 50% of its kinetic energy on Sn, 35% on Te and 15% on Se; and the lowest mode of the waves that double the cell, at the zone-boundary point q = (1, 0, 0), is 21 cm⁻¹, moving the atoms mostly along c, with 40% of its kinetic energy on Sn, 35% on Te and 25% on Se. Under 40 cm⁻¹ the fit can be off by tens of cm⁻¹, and can hide a weak instability. A mode can be low because its atoms are heavy, so these shares needn't show which atom is held most loosely.", "A separate calculation of its harmonic spectrum, by frozen waves, found no imaginary mode at its own wavevectors.", "The remaining notes are on the crystal's structure and ground state.", "In r²SCAN+rVV10, a gap as narrow as this crystal's is often half the real one, or less.", "Spin–orbit coupling takes the ground state's density of states at the Fermi level from 0.00 to 0.06 per eV per atom."]}, "run_times": {"this_property": ["Drawing of randomly displaced supercells: 1 s on 4 vCPUs (AMD EPYC).", "r²SCAN+rVV10 single point, 248 runs: from 6 s (18 atoms, 36 k-points) to 58 s (18 atoms, 100 k-points) on 16 vCPUs, summing to 1.7 h.", "phono3py and FourPhonon, phonon Boltzmann transport with three-phonon scattering and randomly sampled four-phonon processes, after a fit of force constants to given forces (6 atoms, 2,090 three-phonon q-points): 5.2 min on 16 vCPUs (AMD EPYC).", "Together these used 29 vCPU-hours."]}}